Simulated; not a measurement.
{"formula": "Ba6Ge2ON", "space_group": "Fm-3m", "property": "electric field gradients and quadrupole couplings", "method": {"name": "r²SCAN+rVV10", "program": "dft", "known_error": "In our tests on 74 crystals, 83 quadrupole couplings of various elements lay typically 10% from the measured ones, and within 25% four times in five, though small ones can be far off."}, "notes": ["The gradients are for atoms at rest. Vzz is the tensor's principal value of largest size. A coupling is the size of eQVzz/h, for the isotope's tabulated quadrupole moment Q (Stone, IAEA, INDC(NDS)-0833, 2021)."], "structure": {"cell": {"a": 10.767}, "sites": [["Ba", "24e", 0.2513, 0, 0], ["Ge", "8c", 0.25, 0.25, 0.25], ["O", "4a", 0, 0, 0], ["N", "4b", 0.5, 0.5, 0.5]], "relaxed_in": "r²SCAN+rVV10", "starting_structure": "a calculated one from the Alexandria database"}, "values": {"sites": {"Ba": {"Vzz_1e21_V_per_m2": -25.1, "asymmetry": 0.0, "Vzz_axis": "along ⟨100⟩ (along its bonds to N and O)", "isotope": "137Ba", "quadrupole_coupling_size_MHz": 143, "highest_NQR_line_MHz": 71.6}, "Ge": {"Vzz_1e21_V_per_m2": 0.0}, "O": {"Vzz_1e21_V_per_m2": 0.0}, "N": {"Vzz_1e21_V_per_m2": 0.0}}}, "ground_state": {"method": "r²SCAN+rVV10", "program": "dft", "energy_above_hull_meV_per_atom": 50, "magnetic_order": "none"}, "notes_on_the_results": {"notes": ["Among the atoms of Ba, Vzz lies along 3 different directions."]}, "run_times": {"this_property": ["r²SCAN+rVV10 single point with electric field gradients, 2 runs (10 atoms): 7 s (9×9×9 k-mesh) and 12 s (11×11×11 k-mesh) on 16 vCPUs."]}}